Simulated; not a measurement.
{"formula": "Cd2SnGeP4", "space_group": "I-4", "property": "doping limits", "method": {"name": "r²SCAN supercells of the charged native defects, at one k-point, corrected for their size, and set against HSE06's band edges", "program": "VASP 6.6.1, with our DFT code for the band edges and the permittivity, and pydefect 0.10.1 for the correction", "known_error": "Where two crystals' limits differed by 0.75 eV or more, the one with the lower value had reached the higher measured carrier density in 26 of 26 p-type pairs, mostly against three oxides, and 36 of 47 n-type ones, and in wide gaps the limits can be too hopeful by 0.7 eV or more."}, "notes": ["A limit is the Fermi level at which the first of these native defects costs nothing, and says nothing of whether a dopant dissolves or is shallow."], "values": {"host_band_gap_eV": 1.4, "p_type_limit_above_valence_band_eV": 0.16, "n_type_limit_below_conduction_band_eV": -0.16, "growth_for_these_limits": "the best for each doping"}, "structure": {"cell": {"a": 5.845, "c": 11.227}, "sites": [["Cd", "2a", 0, 0, 0], ["Cd", "2c", 0, 0.5, 0.25], ["Sn", "2b", 0, 0, 0.5], ["Ge", "2d", 0, 0.5, 0.75], ["P", "8g", 0.2293, 0.2649, 0.6309]], "relaxed_in": "r²SCAN", "starting_structure": "a calculated one from the Open Quantum Materials Database"}, "ground_state": {"method": "r²SCAN", "program": "our DFT code", "energy_above_hull_meV_per_atom": 4, "magnetic_order": "none"}, "notes_on_the_results": {"notes": ["The limits are from vacancies of Cd, Sn, Ge and P; interstitial Cd, Sn, Ge and P; the antisites P on Cd, P on Ge, P on Sn, Cd on P, Ge on Cd, Sn on Cd, Cd on Ge, Cd on Sn, Ge on P, Ge on Sn, Sn on P and Sn on Ge. Net charges are in brackets, with any spin. With its electrons paired, each is taken at its usual charges, or, if it has none, at growing charges of both signs, up to one that is too great for it, and beyond 4 only as far as its ions' full charges lead. Unpaired electrons are tried where one of those states has a level for them. A listed state needn't be the defect's stable one anywhere in the gap, and at a high charge may include carriers that the host traps beside it. The supercell has 48 atoms, and its images lie 10.8 Å apart. There, at one mean-value k-point, away from Γ, VASP relaxed 90 defect structures with PBEsol, and then, with r²SCAN, each defect's best at each charge that it held. A relaxation stops, often at its first step in the second functional, once it is predicted to gain under 4 meV more in the first or 8 meV in the second, and that gain is counted. One that runs out of steps may have up to 50 meV left. The size correction (after Kumagai and Oba) uses a static permittivity of 13.4.", "Aligned by the mean electrostatic potential, HSE06's valence-band top lies 0.25 eV below r²SCAN's, and its conduction-band bottom 0.13 eV above r²SCAN's, whose gap is 1.01 eV with the supercell's settings. These values leave out spin–orbit coupling, which hardly changes the ground state's gap. The chemical potentials are bounded by the crystal's competing phases, calculated in our DFT code with r²SCAN at 0 K. Any lower form of its own formula is ignored. These energies put the crystal 4 meV per atom above its competing phases of other formulas, which is within the functional's error, so it is taken as level with them, which narrows the chemical potentials' range or fixes them.", "p-type limit: 0.16 eV, counted from the valence-band top into the gap. With the Fermi level there, Sn on Cd (2+) costs nothing. By HSE06's edges that is too near the edge to tell whether p-type doping is hindered. This is with chemical potentials, counted from the elements at 0 K, of −0.07 eV for Cd, −0.10 eV for Sn, −0.07 eV for Ge and −0.27 eV for P, in equilibrium with solid CdGeP₂ from the Materials Project, solid CdSnP₂ from the Materials Project, solid CdP₂ from the Materials Project and solid Cd₃P₂ from the Materials Project.", "In that growth, with the Fermi level at the valence-band top, the formation energies, in the order in which the donors would pin it, are −0.32 eV for Sn on Cd (2+), −0.04 eV for Ge on Cd (2+), 0.21 eV for P on Ge (+), 0.73 eV for interstitial Cd (2+), 0.88 eV for Cd on P (2+, spin 1/2), 0.45 eV for P on Sn (+), 1.44 eV for the P vacancy (3+), 1.55 eV for P on Cd (3+), 1.57 eV for Cd on P (3+), 2.15 eV for interstitial Ge (4+), 1.22 eV for the P vacancy (2+, spin 1/2), 2.54 eV for interstitial Sn (4+), 2.00 eV for interstitial Ge (3+, spin 1/2), 2.15 eV for interstitial P (3+), 1.52 eV for interstitial Ge (2+), 2.34 eV for interstitial Sn (3+, spin 1/2), 0.83 eV for Sn on Cd (+, spin 1/2), 1.69 eV for P on Cd (2+, spin 1/2), 0.88 eV for Ge on Cd (+, spin 1/2), 1.87 eV for interstitial P (2+, spin 1/2), 0.95 eV for Cd on P (+), 1.00 eV for the P vacancy (+), 2.19 eV for interstitial Sn (2+), 1.84 eV for P on Cd (+), 2.16 eV for interstitial Cd (+, spin 1/2), 2.18 eV for interstitial P (+), 2.56 eV for interstitial Ge (+, spin 1/2) and 3.27 eV for interstitial Sn (+, spin 1/2). Where a defect costs more at a greater charge, by these energies it never takes that charge with the Fermi level in the gap. Sn on Cd (2+) has 4 P at 2.54 Å, where Cd had 4 P at 2.56 Å.", "n-type limit: −0.16 eV, counted from the conduction-band bottom into the gap, and so inside the band. Only with the Fermi level there would Cd on Sn (2−) cost nothing. By HSE06's edges that is too near the edge to tell whether n-type doping is hindered. This is with chemical potentials, counted from the elements at 0 K, of −0.56 eV for Cd, −0.06 eV for Sn, −0.03 eV for Ge and −0.05 eV for P, in equilibrium with solid CdGeP₂ from the Materials Project, solid CdSnP₂ from the Materials Project, solid SnP from our own calculations and solid CdSnP₁₄ from the Materials Project. The limit depends on how stable solid SnP really is, for which only a predicted structure was used.", "In that growth, with the Fermi level at the conduction-band bottom, the formation energies, in the order in which the acceptors would pin it, are 0.33 eV for Cd on Sn (2−), 0.53 eV for Cd on Ge (2−), 0.57 eV for the Cd vacancy (2−), 0.59 eV for Ge on P (−), 1.96 eV for the P vacancy (3−), 2.67 eV for the Sn vacancy (4−), 2.73 eV for the Ge vacancy (4−), 1.59 eV for the P vacancy (2−, spin 1/2), 0.85 eV for Ge on Sn (−, spin 1/2), 2.61 eV for the Ge vacancy (3−, spin 1/2), 2.61 eV for the Sn vacancy (3−, spin 1/2), 1.87 eV for Ge on Sn (2−), 1.12 eV for Sn on P (−), 1.24 eV for the P vacancy (−), 1.31 eV for Cd on Sn (−, spin 1/2), 3.98 eV for Cd on P (3−), 4.27 eV for interstitial P (3−), 1.46 eV for Cd on Ge (−, spin 1/2), 3.09 eV for Cd on P (2−, spin 1/2), 1.68 eV for the Cd vacancy (−, spin 1/2), 3.61 eV for interstitial P (2−, spin 1/2), 2.32 eV for interstitial P (−) and 2.47 eV for Cd on P (−). Where a defect costs more at a greater charge, by these energies it never takes that charge with the Fermi level in the gap. Cd on Sn (2−) has 4 P at 2.53 Å, where Sn had 4 P at 2.52 Å.", "Cd on P (5+) and Cd on P (4+) are left out, since each doesn't hold that charge here, and takes electrons from the valence band or from distant atoms. Sn on Ge (2−) and Sn on Ge (−) are left out, since each doesn't hold that charge here, and gives electrons to the conduction band or to distant atoms. Whether a defect holds a charge was tested only in PBEsol or r²SCAN, so a state that is left out might be held with the Fermi level between r²SCAN's band edge and HSE06's. Both limits lie beyond r²SCAN's own band edges, so such a state could pin the Fermi level sooner. A hole or an electron in a wide orbital that is made of a band's own states is taken to move with that band's edge from r²SCAN to HSE06. The formation energies above include that change, which is 0.13 eV for interstitial Cd (+, spin 1/2), 0.25 eV for interstitial Ge (3+, spin 1/2), 0.51 eV for Cd on P (3+), 0.25 eV for the Cd vacancy (−, spin 1/2), 0.26 eV for Cd on P (3−), 0.13 eV for Cd on P (2−, spin 1/2), 0.25 eV for Cd on Ge (−, spin 1/2), 0.25 eV for Cd on Sn (−, spin 1/2), 0.26 eV for Ge on Sn (2−) and 0.13 eV for Ge on Sn (−, spin 1/2).", "The remaining notes are on the crystal's structure and ground state.", "At its size, the gap in r²SCAN is typically 20 to 40% too narrow, by our tests, and can be under half the real one."]}, "run_times": {"this_property": ["Our DFT code, r²SCAN single point (8 atoms, 4×4×4 k-mesh): 6 s on 4 vCPUs (Intel Xeon 6975P-C).", "Our DFT code, HSE06 single point with band energies (8 atoms, 75 k-points, bands at 3 k-points): 63 s on 16 vCPUs (AMD EPYC).", "Our DFT code, r²SCAN single point with band energies (8 atoms, 5×5×5 k-mesh, bands at 4 k-points): 11 s on 4 vCPUs (AMD EPYC).", "Our DFT code, r²SCAN DFPT Γ-point phonons, permittivity and Born charges with their ground state (8 atoms, 128 k-points, further k-points of its own for the field's response): 97 s on 16 vCPUs (AMD EPYC).", "pydefect, finite-size charge corrections, 142 runs: 2 to 3 s each on 4 vCPUs, summing to 5.1 min.", "Its runs, timed or not, include those on the perfect crystal, and any on an element, but not those behind its hull of competing phases."]}}